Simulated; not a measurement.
{"formula": "Lu3TaO7", "space_group": "C222_1", "property": "Seebeck coefficient against doping and temperature", "of": {"carriers": "holes"}, "method": {"name": "Boltzmann equation at a constant relaxation time, on HSE06's bands with spin–orbit coupling, as our own script fitted them to its levels and r²SCAN's", "program": "The DFT code and BoltzTraP2 26.3.1", "known_error": "In our only tests with gaps over 1 eV in r²SCAN, on three oxides and TiCoSb, whose gaps reach 2.2 eV, it fell short of all 14 measured coefficients, typically by a third."}, "notes": ["BoltzTraP2 interpolated the bands from 142 k-points that symmetry leaves distinct, and misses further points near the edges by about 1 meV.", "Each mass is that of one parabolic band with as many holes and the same conductivity or Seebeck coefficient.", "The values without an axis are for grains of all orientations side by side.", "While one sign of carrier conducts, the coefficient depends on how the relaxation time changes with energy, and not on its length. The second set of values has scattering in proportion to the density of states, which in doped crystals missed measurements by more, nearly always falling short, and sometimes had the wrong sign.", "Doping only moves the Fermi level in the static crystal's bands, which is crude at 10²¹ per cm³. Phonon drag and polarons are left out, and whether the crystal can be so doped or so heated isn't calculated.", "The remaining notes are on the crystal's structure and ground state.", "In a wide-gap oxide of Ti, V, Nb, Ta, Mo or W, the gap in r²SCAN is typically 0 to 15% below the measured edge of absorption, by our tests.", "With spin–orbit coupling a gap in r²SCAN is usually too narrow, so it needn't be nearer the real one than the gap without."], "values": {"net_doping_per_cm3": [1e+18, 1e+19, 1e+20, 1e+21], "seebeck_coefficient_microvolt_per_K": {"300 K": [572, 374, 189, 84], "600 K": [691, 494, 301, 144], "900 K": [760, 562, 366, 185]}, "seebeck_coefficient_with_scattering_by_density_of_states_microvolt_per_K": {"300 K": [513, 316, 134, -5], "600 K": [605, 407, 213, 45], "900 K": [669, 470, 274, 93]}, "seebeck_coefficient_by_axis_microvolt_per_K": {"a": {"300 K": [568, 371, 185, 79], "600 K": [686, 488, 296, 142], "900 K": [759, 561, 366, 187]}, "b": {"300 K": [584, 387, 204, 107], "600 K": [716, 519, 326, 161], "900 K": [777, 579, 382, 194]}, "c": {"300 K": [566, 368, 182, 53], "600 K": [664, 466, 272, 108], "900 K": [730, 531, 335, 156]}}, "conductivity_over_relaxation_time_1e18_per_ohm_m_s": {"300 K": [0.016, 0.16, 1.5, 12], "600 K": [0.013, 0.13, 1.3, 10], "900 K": [0.0097, 0.097, 0.95, 8.2]}, "conductivity_over_relaxation_time_by_axis_1e18_per_ohm_m_s": {"a": {"300 K": [0.025, 0.25, 2.4, 18], "600 K": [0.019, 0.19, 1.9, 15], "900 K": [0.014, 0.14, 1.4, 12]}, "b": {"300 K": [0.013, 0.13, 1.3, 13], "600 K": [0.012, 0.12, 1.2, 11], "900 K": [0.01, 0.1, 0.99, 9.1]}, "c": {"300 K": [0.01, 0.1, 0.97, 6.4], "600 K": [0.0073, 0.072, 0.69, 4.8], "900 K": [0.0047, 0.047, 0.46, 3.5]}}, "fermi_level_below_the_valence_band_top_eV": {"300 K": [-0.11, -0.05, 0.02, 0.16], "600 K": [-0.28, -0.16, -0.04, 0.12], "900 K": [-0.49, -0.31, -0.13, 0.07]}, "conductivity_mass_in_electron_masses": {"300 K": [1.8, 1.8, 1.8, 2.3], "600 K": [2.2, 2.2, 2.2, 2.7], "900 K": [2.9, 2.9, 3.0, 3.4]}, "seebeck_mass_in_electron_masses": {"300 K": [1.8, 1.8, 1.9, 3.0], "600 K": [2.3, 2.3, 2.4, 2.9], "900 K": [2.6, 2.6, 2.7, 2.8]}, "highest_power_factor_over_relaxation_time_1e10_W_per_m_K2_s": {"300 K": 8.9, "600 K": 21, "900 K": 28}, "doping_at_that_power_factor_per_cm3": {"300 K": 1e+21, "600 K": 1e+21, "900 K": 1e+21}, "seebeck_coefficient_at_that_power_factor_microvolt_per_K": {"300 K": 84, "600 K": 144, "900 K": 185}, "with_a_coefficient_of_at_least_100_microvolt_per_K": {"highest_power_factor_over_relaxation_time_1e10_W_per_m_K2_s": {"300 K": 6.8}, "doping_at_that_power_factor_per_cm3": {"300 K": 5e+20}, "seebeck_coefficient_at_that_power_factor_microvolt_per_K": {"300 K": 101}}, "gap_of_these_bands_eV": 5.0}, "structure": {"cell": {"a": 7.437, "b": 10.325, "c": 7.306}, "sites": [["Lu", "4a", 0.0393, 0, 0], ["Lu", "8c", 0.2321, 0.2675, 0.7595], ["Ta", "4a", 0.5028, 0, 0], ["O", "4b", 0, 0.1291, 0.25], ["O", "4b", 0, 0.5727, 0.25], ["O", "4b", 0, 0.8596, 0.25], ["O", "8c", 0.1794, 0.3698, 0.0477], ["O", "8c", 0.2075, 0.3763, 0.475]], "relaxed_in": "r²SCAN", "starting_structure": "a calculated one from the Materials Project"}, "ground_state": {"method": "r²SCAN", "program": "dft", "energy_above_hull_meV_per_atom": 14, "magnetic_order": "none"}, "notes_on_the_results": {"notes": ["The bands are r²SCAN's, corrected by a fit to HSE06's own levels at 50 k-points. Near the edges the fit misses a point that is left out of it by about 8 meV, on average.", "The bands have a gap of 5.00 eV, against a gap of 3.69 eV in r²SCAN with spin–orbit coupling.", "Within 0.3 eV of their top, the valence bands have maxima at the zone-boundary point k = (0, 1, 0) (one valley), at the zone-boundary point k = (0, 1, 0) (one valley, 0.16 eV lower), at Γ (one valley, 0.18 eV lower) and at Γ (one valley, 0.29 eV lower). Here k is in the reciprocal axes of the conventional cell. Valleys with a barrier of under 15 meV between them count as one.", "The highest power factor is sought among the dopings of 10¹⁷ to 10²¹ per cm³ that give the coefficient the carriers' own sign, and leave the Fermi level within 0.5 eV of the gap. At 300, 600 and 900 K it is still rising at one of those limits. At 300 K its coefficient is under 100 μV/K in size, so the carriers' own conduction of heat would leave a poor thermoelectric.", "The remaining notes are on the crystal's structure and ground state.", "Another structure of this formula, one built by analogy with a form of Er₃TaO₇, in space group P-1, lies 6 meV per atom below the crystal."]}, "run_times": {"this_property": ["r²SCAN+SOC single point with band energies, 7 runs (22 atoms, 36 k-points): from 28 s (bands at 8 k-points) to 88 s (bands at 57 k-points) on 16 vCPUs (AMD EPYC), summing to 5.5 min.", "Gaussian-process model of a hybrid's correction to the bands, 4 runs: 1 to 3 s each on 4 vCPUs (Intel Xeon), summing to 9 s.", "HSE06+SOC single point with band energies, 7 runs (22 atoms, 3×3×3 k-mesh, bands at 6 k-points, light settings): 3.0 to 6.7 min each on 16 vCPUs (AMD EPYC), summing to 33 min.", "BoltzTraP2, band interpolation and Boltzmann transport (22 atoms, 42 bands, 142 irreducible k-points): 10 s on 4 vCPUs (Intel Xeon).", "BoltzTraP2, band interpolation and search for valleys (22 atoms, 42 bands, 142 irreducible k-points): 3 s on 4 vCPUs (Intel Xeon).", "Together these used 10 vCPU-hours."]}}